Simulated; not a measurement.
{"material": "amorphous SiO₂/largely crystalline HfO₂ with an oxide layer of Po", "family": "dipole layers between amorphous silica and largely crystalline hafnia", "design": {"dopant": "Po", "codopant": null, "share": 50}, "added_cations_1e14_per_cm2": {"Po": 7.26}, "method": "Learned potentials made this structure. NEP89 quenched the two films, and PET-MAD relaxed them, and then, with every mass set to 25 u, melted the middle of the stack at 5000 K, held it at 3200 K for 4.5 ps, cooled it to 1400 K in 9 ps and then to 100 K, and relaxed it. r²SCAN at 500 eV (PAW, Γ point, dipole correction) then relaxed it for up to 12 steps, towards 0.12 eV/Å. Atoms tagged 0 stayed where the potentials put them, and those tagged 2 moved as one body. The undoped stacks' and crystalline oxides' values were calculated beforehand in the DFT code, with the same PAW files. A threshold shift is the vacuum step of a blank, which is the same stack with a layer of HfO₂, less this stack's.", "check_against_measurements": "This method missed its check: for six elements, differences between mean shifts were 0.32 V off, where 0.25 was allowed and predicting no change gives 0.44. That supports a large change's direction, and not its size. The other quantities are unchecked. No measured shift was compared for Po.", "limits": "There is no silicon channel, gate metal or fixed charge, and the layer was put at the interface by hand. The potentials have no explicit long-range electrostatics. PET-MAD's energies favour large dipoles more than r²SCAN's do, so it probably exaggerates differences between layers. The slab's free faces can set its gap. The melt's height is fixed by an assumed volume for each oxide, which the added thickness mostly repeats.", "note": "This is one small glass. Its step scatters from glass to glass by 0.6 to 1.2 V, depending on the layer, so only the mean of many is a prediction. A state's shares are as the DFT code divides it among the atoms, and another division would give other shares.", "zero_of_the_shifts": "The blank only adds HfO₂ to HfO₂, which should shift nothing, yet its vacuum step lies 0.26 ± 0.05 V from that of the stack with no layer, for an unknown cause. So the zero of these shifts is unsure by about that much, and those from the blank were mostly more negative than the measured ones.", "threshold_shift_of_all_cells_V": {"mean": -0.785, "standard_error": 0.059, "cells": 126, "mean_from_the_stack_with_no_layer": -0.517}, "r2SCAN": {"vacuum_step_hafnia_less_silica_eV": -0.273, "slab_gap_eV": 3.285, "highest_filled_state_shares": {"Si": 0.0, "O": 0.96, "Hf": 0.04, "Po": 0.0}, "lowest_empty_state_shares": {"Si": 0.04, "O": 0.46, "Hf": 0.01, "Po": 0.49}, "threshold_shift_V": -1.132, "largest_force_left_eV_per_angstrom": 0.2, "dopants": {"Po": {"effective_coordination_number": 3.84, "oxygen_bond_angstrom": 2.083, "share_of_its_oxygens_on_Si": 0.18, "share_of_its_oxygens_on_Hf": 0.71}}, "Si_O_Si_bridges": 44, "oxygens_on_one_Si": 8, "O_O_bonds": 0}, "structure_from_the_learned_potentials": {"cell_angstrom": [10.5, 10.5, 29.0], "elements": "Si O Si O O Si Si O Si O O O O Si O Si O O O O Si O Si O O Si Si Si O O O O Si O O Si O O O Si O O O Si O Si O O O O O O O Si Si O O O O O O O Si Si Si O Si O O Si O O O Hf O O O Hf Hf O Hf O O O O O O O O O O Hf O O O Hf O O O Hf O O O O O Hf O O O Hf O Hf O Hf Hf O Hf O O O O O Hf Hf O Hf Hf O O O Hf O Hf Hf O O Hf O O O Hf O Hf Hf O O O Po Po O Po O Po Po O O O Po O O Po O O Po O O O O", "tags": "000011000110111111111010000111101010110101001101010011001110000000001100122111212212122122211111112122112221221221221211122211112212211221222111111111111111111111111111", "positions_angstrom": [[4.75, 7.036, 8.382], [2.42, 5.132, 5.636], [0.911, 1.338, 5.9], [9.968, 1.146, 5.132], [8.304, 0.942, 11.753], [7.605, 5.962, 8.974], [4.015, 5.354, 6.013], [6.361, 6.863, 8.592], [9.177, 10.267, 5.564], [0.105, 8.52, 9.711], [5.629, 0.711, 11.619], [8.077, 5.046, 7.734], [1.262, 4.906, 12.302], [4.182, 0.508, 10.864], [7.424, 5.196, 10.39], [9.425, 7.75, 10.466], [2.765, 4.833, 10.158], [4.952, 4.111, 15.543], [4.53, 0.828, 9.276], [2.394, 8.393, 9.111], [1.534, 4.737, 9.1], [4.184, 5.686, 7.622], [3.188, 8.093, 10.487], [8.884, 2.545, 7.846], [4.571, 6.675, 5.225], [6.017, 2.934, 5.988], [1.333, 4.062, 6.229], [6.95, 1.479, 11.064], [2.528, 7.09, 11.587], [9.214, 4.051, 12.023], [3.708, 9.473, 11.129], [9.097, 10.41, 7.204], [0.07, 2.568, 16.674], [2.568, 8.235, 5.244], [4.689, 6.812, 15.213], [8.727, 3.839, 6.873], [8.784, 9.026, 11.233], [7.054, 1.256, 9.465], [7.56, 3.459, 5.784], [10.401, 4.954, 11.428], [10.188, 4.301, 6.236], [6.766, 3.019, 11.499], [1.618, 2.688, 5.394], [0.97, 7.788, 8.597], [1.053, 6.2, 8.627], [9.525, 0.039, 11.112], [4.386, 8.223, 7.321], [0.344, 0.057, 11.994], [6.209, 0.022, 7.24], [9.753, 0.672, 9.624], [0.701, 8.116, 7.062], [10.209, 9.089, 5.044], [0.229, 4.278, 9.972], [2.704, 5.435, 11.704], [6.171, 10.5, 5.61], [0.667, 1.459, 7.5], [8.703, 7.104, 9.203], [3.086, 1.442, 11.62], [4.423, 7.231, 9.931], [5.818, 1.536, 5.149], [7.659, 10.104, 5.034], [1.819, 3.884, 7.751], [4.148, 8.184, 5.698], [5.887, 1.155, 8.35], [1.2, 8.951, 5.758], [4.926, 4.071, 5.596], [9.696, 1.158, 8.09], [5.078, 9.391, 5.109], [7.82, 9.535, 18.994], [7.615, 4.378, 11.781], [1.77, 10.483, 5.77], [5.759, 2.565, 7.559], [6.759, 6.068, 18.248], [4.256, 2.536, 23.541], [0.256, 9.54, 21.953], [6.606, 0.832, 20.378], [4.042, 0.357, 20.085], [7.736, 0.983, 18.386], [6.922, 7.786, 22.438], [3.058, 2.601, 14.273], [4.259, 6.035, 23.54], [3.113, 0.787, 23.963], [1.517, 5.793, 18.038], [5.555, 7.785, 23.911], [2.109, 8.106, 15.454], [0.258, 6.038, 21.953], [5.507, 9.539, 21.955], [3.904, 5.0, 12.638], [0.303, 4.286, 23.908], [8.032, 2.536, 22.15], [8.035, 6.037, 22.148], [2.884, 4.252, 18.571], [4.778, 9.406, 16.183], [6.489, 7.701, 20.408], [4.29, 4.168, 20.059], [2.548, 9.596, 19.416], [10.495, 7.64, 16.791], [1.509, 7.947, 20.279], [8.363, 4.287, 23.961], [7.858, 4.377, 18.591], [5.504, 2.538, 21.954], [3.114, 7.787, 23.962], [2.218, 10.353, 14.4], [9.218, 0.928, 19.939], [0.253, 2.535, 21.95], [9.508, 2.535, 23.538], [3.112, 4.287, 23.966], [4.149, 8.309, 19.34], [5.554, 4.286, 23.91], [9.511, 9.536, 23.541], [9.308, 2.443, 17.807], [9.507, 6.035, 23.538], [0.306, 0.788, 23.91], [5.413, 6.022, 19.787], [1.671, 4.287, 22.437], [2.784, 9.538, 22.151], [0.754, 9.552, 16.256], [5.507, 6.036, 21.953], [0.314, 1.129, 15.97], [8.064, 2.696, 14.279], [6.832, 4.629, 20.334], [8.365, 0.788, 23.965], [4.258, 9.537, 23.54], [6.921, 0.787, 22.44], [2.581, 10.228, 17.472], [9.677, 9.288, 19.858], [5.792, 5.705, 16.436], [3.824, 2.464, 18.224], [2.782, 2.538, 22.152], [2.785, 6.036, 22.151], [5.734, 9.477, 19.796], [5.554, 0.788, 23.912], [1.671, 0.786, 22.436], [0.41, 6.148, 19.759], [1.658, 4.404, 20.269], [8.033, 9.537, 22.157], [1.673, 7.787, 22.437], [5.601, 0.448, 18.092], [8.364, 7.784, 23.964], [0.305, 7.788, 23.909], [6.92, 4.287, 22.437], [4.314, 5.573, 17.927], [5.055, 2.18, 19.834], [8.502, 4.552, 14.874], [7.204, 5.063, 13.169], [6.519, 8.929, 14.069], [9.897, 6.524, 11.416], [7.56, 0.742, 14.529], [4.842, 3.323, 13.726], [9.613, 4.586, 19.464], [1.122, 6.311, 15.897], [9.488, 9.266, 14.973], [0.2, 2.355, 19.724], [1.646, 1.339, 13.229], [10.247, 3.829, 15.711], [6.708, 2.725, 18.671], [1.328, 2.985, 17.655], [4.164, 0.868, 16.648], [5.598, 1.334, 14.699], [9.887, 6.148, 14.467], [4.417, 8.59, 14.419], [0.362, 9.64, 18.326], [7.488, 4.338, 16.555], [8.396, 7.772, 14.09], [7.501, 6.524, 15.428], [1.466, 0.714, 20.322], [7.833, 0.614, 16.472], [9.389, 7.378, 19.808]]}, "structure_after_r2SCAN": {"cell_angstrom": [10.5, 10.5, 29.0], "elements": "Si O Si O O Si Si O Si O O O O Si O Si O O O O Si O Si O O Si Si Si O O O O Si O O Si O O O Si O O O Si O Si O O O O O O O Si Si O O O O O O O Si Si Si O Si O O Si O O O Hf O O O Hf Hf O Hf O O O O O O O O O O Hf O O O Hf O O O Hf O O O O O Hf O O O Hf O Hf O Hf Hf O Hf O O O O O Hf Hf O Hf Hf O O O Hf O Hf Hf O O Hf O O O Hf O Hf Hf O O O Po Po O Po O Po Po O O O Po O O Po O O Po O O O O", "tags": "000011000110111111111010000111101010110101001101010011001110000000001100122111212212122122211111112122112221221221221211122211112212211221222111111111111111111111111111", "positions_angstrom": [[4.75, 7.036, 8.382], [2.42, 5.132, 5.636], [0.911, 1.338, 5.9], [9.968, 1.146, 5.132], [8.25, 0.955, 11.768], [7.614, 5.979, 8.942], [4.015, 5.354, 6.013], [6.361, 6.863, 8.592], [9.177, 10.267, 5.564], [0.122, 8.495, 9.746], [5.577, 0.746, 11.609], [8.077, 5.046, 7.734], [1.155, 4.98, 12.286], [4.149, 0.537, 10.813], [7.405, 5.217, 10.34], [9.376, 7.765, 10.429], [2.688, 4.844, 10.168], [4.512, 4.211, 15.444], [4.523, 0.819, 9.235], [2.391, 8.432, 9.061], [1.478, 4.734, 9.098], [4.184, 5.686, 7.622], [3.155, 8.132, 10.449], [8.884, 2.545, 7.846], [4.571, 6.675, 5.225], [6.017, 2.934, 5.988], [1.333, 4.062, 6.229], [6.911, 1.504, 11.062], [2.423, 7.157, 11.523], [9.105, 4.068, 12.019], [3.672, 9.507, 11.109], [9.097, 10.41, 7.204], [-0.682, 2.582, 16.711], [2.568, 8.235, 5.244], [3.907, 6.961, 15.233], [8.727, 3.839, 6.873], [8.656, 9.035, 11.127], [7.043, 1.241, 9.471], [7.56, 3.459, 5.784], [10.29, 4.982, 11.422], [10.188, 4.301, 6.236], [6.691, 3.048, 11.434], [1.618, 2.688, 5.394], [0.97, 7.788, 8.597], [1.042, 6.202, 8.607], [9.431, 0.024, 11.089], [4.386, 8.223, 7.321], [0.251, -0.043, 11.958], [6.209, 0.022, 7.24], [9.723, 0.688, 9.625], [0.701, 8.116, 7.062], [10.209, 9.089, 5.044], [0.151, 4.302, 9.965], [2.6, 5.506, 11.686], [6.171, 10.5, 5.61], [0.667, 1.459, 7.5], [8.723, 7.118, 9.128], [3.03, 1.509, 11.465], [4.391, 7.246, 9.923], [5.818, 1.536, 5.149], [7.659, 10.104, 5.034], [1.819, 3.884, 7.751], [4.148, 8.184, 5.698], [5.887, 1.155, 8.35], [1.2, 8.951, 5.758], [4.926, 4.071, 5.596], [9.696, 1.158, 8.09], [5.078, 9.391, 5.109], [6.978, 9.671, 19.019], [7.514, 4.415, 11.739], [1.77, 10.483, 5.77], [5.759, 2.565, 7.559], [5.978, 6.221, 18.249], [3.434, 2.683, 23.54], [-0.567, 9.687, 21.952], [5.8, 0.993, 20.365], [3.242, 0.519, 20.069], [6.943, 1.126, 18.405], [6.1, 7.933, 22.437], [2.627, 2.88, 14.039], [3.436, 6.182, 23.539], [2.29, 0.934, 23.962], [0.792, 5.905, 18.054], [4.732, 7.931, 23.909], [1.14, 8.378, 15.537], [-0.564, 6.185, 21.951], [4.684, 9.686, 21.953], [3.826, 5.121, 12.592], [-0.519, 4.433, 23.906], [7.21, 2.683, 22.148], [7.212, 6.183, 22.146], [2.118, 4.354, 18.576], [4.056, 9.508, 16.153], [5.667, 7.838, 20.4], [3.464, 4.316, 20.074], [1.73, 9.741, 19.48], [9.616, 7.627, 17.025], [0.76, 8.036, 20.296], [7.54, 4.433, 23.959], [7.064, 4.526, 18.614], [4.681, 2.684, 21.953], [2.292, 7.934, 23.961], [2.209, 10.593, 14.155], [8.402, 1.094, 19.951], [-0.57, 2.682, 21.949], [8.685, 2.682, 23.536], [2.289, 4.434, 23.964], [3.337, 8.468, 19.314], [4.731, 4.432, 23.909], [8.688, 9.682, 23.54], [8.532, 2.509, 17.785], [8.685, 6.182, 23.536], [-0.516, 0.934, 23.908], [4.622, 6.172, 19.785], [0.848, 4.433, 22.436], [1.962, 9.684, 22.149], [-0.217, 9.6, 16.495], [4.684, 6.183, 21.952], [-0.422, 1.126, 16.038], [7.218, 2.826, 14.311], [6.009, 4.757, 20.33], [7.542, 0.935, 23.964], [3.436, 9.683, 23.538], [6.098, 0.933, 22.438], [1.787, 10.333, 17.52], [8.746, 9.449, 19.997], [5.051, 5.85, 16.423], [3.08, 2.598, 18.178], [1.959, 2.684, 22.151], [1.963, 6.182, 22.149], [4.912, 9.624, 19.796], [4.732, 0.935, 23.911], [0.848, 0.932, 22.434], [-0.387, 6.31, 19.763], [0.818, 4.498, 20.261], [7.21, 9.684, 22.155], [0.85, 7.933, 22.435], [4.816, 0.546, 18.072], [7.541, 7.93, 23.963], [-0.517, 7.934, 23.907], [6.098, 4.433, 22.435], [3.556, 5.645, 17.875], [4.265, 2.335, 19.842], [7.876, 4.625, 14.936], [7.0, 5.178, 13.04], [5.924, 9.066, 14.061], [9.767, 6.542, 11.413], [6.896, 0.799, 14.563], [4.529, 3.36, 13.68], [8.84, 4.732, 19.409], [0.394, 6.525, 16.0], [8.719, 9.279, 15.035], [-0.599, 2.529, 19.75], [1.51, 1.44, 12.963], [9.565, 3.785, 15.653], [5.91, 2.862, 18.634], [0.537, 3.033, 17.722], [3.368, 0.912, 16.668], [4.934, 1.336, 14.669], [9.239, 6.269, 14.556], [3.85, 8.741, 14.365], [-0.477, 9.758, 18.494], [6.866, 4.527, 16.6], [7.75, 7.808, 14.055], [6.748, 6.621, 15.327], [0.672, 0.921, 20.318], [7.106, 0.632, 16.485], [8.595, 7.533, 19.919]]}, "run_times": ["melt and quench of 2 cells with the learned potential PET-MAD, 64 runs (168 atoms): 2,073 to 5,626 s each on 4 vCPUs (AMD EPYC, Intel Xeon).", "r²SCAN relaxation, 128 runs (168 atoms): 518 to 2,267 s each on 16 vCPUs (AMD EPYC, Intel Xeon).", "HSE06 single point, 4 runs (168 atoms): 678 to 897 s each on 16 vCPUs (AMD EPYC)."]}